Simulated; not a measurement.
{"formula": "Cu2Ga2TeS3", "space_group": "C2", "property": "Seebeck coefficient against doping and temperature", "of": {"carriers": "electrons"}, "method": {"name": "Boltzmann equation at a constant relaxation time, on r²SCAN's bands with spin–orbit coupling", "program": "The DFT code and BoltzTraP2 26.3.1", "known_error": "In our tests on 18 doped crystals with gaps under 1 eV in r²SCAN, it missed 76 measured coefficients by 24 μV/K in the median, and nine in ten by under 100."}, "notes": ["BoltzTraP2 interpolated the bands from 305 k-points that symmetry leaves distinct, and misses further points near the edges by about 1 meV.", "Each mass is that of one parabolic band with as many electrons and the same conductivity or Seebeck coefficient.", "The values without an axis are for grains of all orientations side by side. In so low a symmetry the axes are the conductivity's principal ones, which are found anew at each doping and temperature.", "While one sign of carrier conducts, the coefficient depends on how the relaxation time changes with energy, and not on its length. The second set of values has scattering in proportion to the density of states, which in doped crystals missed measurements by more, nearly always falling short, and sometimes had the wrong sign.", "Doping only moves the Fermi level in the static crystal's bands, which is crude at 10²¹ per cm³. Phonon drag and polarons are left out, and whether the crystal can be so doped or so heated isn't calculated.", "The remaining notes are on the crystal's structure and ground state.", "r²SCAN puts Cu's and Ag's filled d levels too high, so such a compound's gap is typically 0.6 to 1.1 eV too narrow, and can close."], "caution": "Some of these results are doubtful; see the notes after them.", "values": {"net_doping_per_cm3": [1e+18, 1e+19, 1e+20, 1e+21], "seebeck_coefficient_microvolt_per_K": {"300 K": [-258, -98, -29, null], "600 K": [-352, -170, -61, null], "900 K": [-411, -227, -101, null]}, "seebeck_coefficient_with_scattering_by_density_of_states_microvolt_per_K": {"300 K": [-206, -57, -2, null], "600 K": [-290, -112, -6, null], "900 K": [-342, -156, -17, null]}, "seebeck_coefficient_by_axis_microvolt_per_K": {"best conducting": {"300 K": [-258, -98, -28, null], "600 K": [-351, -169, -62, null], "900 K": [-409, -225, -103, null]}, "second": {"300 K": [-257, -98, -29, null], "600 K": [-351, -170, -59, null], "900 K": [-411, -228, -98, null]}, "third": {"300 K": [-259, -99, -29, null], "600 K": [-353, -171, -62, null], "900 K": [-413, -229, -103, null]}}, "conductivity_over_relaxation_time_1e18_per_ohm_m_s": {"300 K": [0.16, 1.5, 9.7, null], "600 K": [0.15, 1.4, 9.4, null], "900 K": [0.13, 1.2, 8.7, null]}, "conductivity_over_relaxation_time_by_axis_1e18_per_ohm_m_s": {"best conducting": {"300 K": [0.17, 1.6, 9.9, null], "600 K": [0.15, 1.4, 9.6, null], "900 K": [0.14, 1.3, 9.0, null]}, "second": {"300 K": [0.17, 1.5, 9.9, null], "600 K": [0.15, 1.4, 9.6, null], "900 K": [0.13, 1.2, 8.9, null]}, "third": {"300 K": [0.15, 1.4, 9.1, null], "600 K": [0.14, 1.3, 8.9, null], "900 K": [0.12, 1.1, 8.3, null]}}, "undoped_seebeck_coefficient_microvolt_per_K": {"600 K": -538, "900 K": -373}, "undoped_seebeck_coefficient_with_scattering_by_density_of_states_microvolt_per_K": {"600 K": -808, "900 K": -529}, "undoped_seebeck_coefficient_by_axis_microvolt_per_K": {"best conducting": {"600 K": -442, "900 K": -342}, "second": {"600 K": -556, "900 K": -379}, "third": {"600 K": -636, "900 K": -402}}, "undoped_conductivity_over_relaxation_time_1e18_per_ohm_m_s": {"600 K": 0.00033, "900 K": 0.016}, "undoped_conductivity_over_relaxation_time_by_axis_1e18_per_ohm_m_s": {"best conducting": {"600 K": 0.00036, "900 K": 0.016}, "second": {"600 K": 0.00033, "900 K": 0.016}, "third": {"600 K": 0.0003, "900 K": 0.014}}, "undoped_carriers_of_each_sign_per_cm3": {"600 K": 1900000000000000.0, "900 K": 1e+17}, "fermi_level_above_the_conduction_band_bottom_eV": {"300 K": [-0.01, 0.09, 0.36, null], "600 K": [-0.08, 0.07, 0.35, null], "900 K": [-0.18, 0.02, 0.32, null]}, "conductivity_mass_in_electron_masses": {"300 K": [0.17, 0.19, 0.29, null], "600 K": [0.19, 0.21, 0.3, null], "900 K": [0.22, 0.23, 0.32, null]}, "seebeck_mass_in_electron_masses": {"300 K": [0.16, 0.16, 0.21, null], "600 K": [0.17, 0.17, 0.22, null], "900 K": [0.18, 0.19, 0.26, null]}, "highest_power_factor_over_relaxation_time_1e10_W_per_m_K2_s": {"300 K": 1.5, "600 K": 5.3, "900 K": 15}, "doping_at_that_power_factor_per_cm3": {"300 K": 5e+18, "600 K": 2e+20, "900 K": 3e+20}, "seebeck_coefficient_at_that_power_factor_microvolt_per_K": {"300 K": -133, "600 K": -58, "900 K": -93}, "with_a_coefficient_of_at_least_100_microvolt_per_K": {"highest_power_factor_over_relaxation_time_1e10_W_per_m_K2_s": {"600 K": 4.1, "900 K": 9.0}, "doping_at_that_power_factor_per_cm3": {"600 K": 2e+19, "900 K": 1e+20}, "seebeck_coefficient_at_that_power_factor_microvolt_per_K": {"600 K": -135, "900 K": -100}}, "gap_of_these_bands_eV": 0.96}, "structure": {"cell": {"a": 12.141, "b": 5.484, "c": 5.513, "beta": 116.31}, "sites": [["Cu", "4c", 0.1382, 0, 0.8629], ["Ga", "4c", 0.1301, 0.5417, 0.3961], ["Te", "2a", 0, 0.2593, 0], ["S", "2b", 0, 0.78, 0.5], ["S", "4c", 0.25, 0.2769, 0.746]], "relaxed_in": "r²SCAN", "starting_structure": "a calculated one from the Open Quantum Materials Database"}, "ground_state": {"method": "r²SCAN", "program": "dft", "energy_above_hull_meV_per_atom": 42, "magnetic_order": "none"}, "notes_on_the_results": {"notes": ["The bands have a gap of 0.96 eV, against a gap of 0.98 eV without spin–orbit coupling.", "Within 0.3 eV of their bottom, the conduction bands have minima at Γ (one valley).", "The undoped values hang on the gap, and the coefficient above all on the assumption that electrons and holes have the same relaxation time. At 600 K they hold only for a perfect crystal, since a real one's defects can outnumber so few carriers. At 600 K the coefficient can be tens of μV/K off, since the sums count no state over 18 kT from the Fermi level. At 300 K the gap is too wide for the sums to give them.", "A null Seebeck coefficient at one doping is where the Fermi level would lie over 0.5 eV beyond the gap, which wasn't calculated.", "The highest power factor is sought among the dopings of 10¹⁷ to 10²¹ per cm³ that give the coefficient the carriers' own sign, and leave the Fermi level within 0.5 eV of the gap. At 600 and 900 K it is still rising at one of those limits. At 600 and 900 K its coefficient is under 100 μV/K in size, so the carriers' own conduction of heat would leave a poor thermoelectric."]}, "run_times": {"this_property": ["r²SCAN+SOC single point with band energies, 4 runs (8 atoms, 128 k-points): from 17 s (bands at 5 k-points) to 48 s (bands at 109 k-points) on 16 vCPUs (AMD EPYC), summing to 2.3 min.", "BoltzTraP2, band interpolation and Boltzmann transport (8 atoms, 12 bands, 305 irreducible k-points): 31 s on 4 vCPUs (AMD EPYC).", "BoltzTraP2, band interpolation and search for valleys (8 atoms, 12 bands, 305 irreducible k-points): 29 s on 4 vCPUs (AMD EPYC).", "Together these used 41 vCPU-minutes."]}}